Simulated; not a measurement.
{"formula": "K2Mg(SeO4)2·6H2O", "space_group": "P2_1/c", "property": "elastic stiffness", "method": {"name": "r²SCAN, from the stresses under strains of about 1% with the atoms relaxed, at 0 K", "program": "dft", "known_error": "In our tests of r²SCAN on semiconductors and insulators without moments, the bulk modulus was typically 6% from the measured one (167 crystals), and the shear modulus 4%, mostly too high (57)."}, "notes": ["The constants are the independent ones, in Voigt's notation, with x along a and y in the plane of a and b.", "The first three moduli are a polycrystal's, as Hill's means of Reuss's and Voigt's bounds, and they give the sound speeds and the Debye temperature. The hydrostatic bulk modulus is a single crystal's, in the limit of zero pressure. The minimum conductivity is Cahill's estimate of what vibrations alone would carry in the same solid fully disordered, at high temperature, and isn't the crystal's.", "An elastically stable crystal can still have unstable vibrations.", "The remaining notes are on the crystal's structure and ground state.", "The gap in r²SCAN is typically 20 to 30% too narrow, by our tests."], "values": {"bulk_modulus_GPa": 25.5, "shear_modulus_GPa": 11.0, "young_modulus_GPa": 28.8, "poisson_ratio": 0.31, "elastically_stable": true, "elastic_constants_GPa": {"C11": 35.8, "C12": 18.2, "C13": 21.1, "C22": 39.1, "C23": 14.7, "C33": 48.4, "C44": 9.5, "C55": 16.1, "C66": 8.5, "C15": -2.8, "C25": 0.2, "C35": 1.0, "C46": 0.0}, "density_g_per_cm3": 2.4, "hydrostatic_bulk_modulus_GPa": 25.3, "bulk_modulus_bounds_GPa": [25.3, 25.7], "shear_modulus_bounds_GPa": [10.5, 11.4], "universal_anisotropy_index": 0.46, "bulk_over_shear_modulus": 2.33, "young_moduli_along_x_y_z_GPa": [21.9, 29.3, 35.1], "linear_compressibilities_along_x_y_z_per_TPa": [14.7, 15.1, 9.62], "longitudinal_sound_speed_km_per_s": 4.09, "transverse_sound_speed_km_per_s": 2.14, "mean_sound_speed_km_per_s": 2.39, "debye_temperature_K": 319, "minimum_lattice_thermal_conductivity_W_per_m_K": 0.94}, "measured": ["Measured: density 2.36 g/cm³.", "Measured: density 2.3645 g/cm³ (293 K).", "Measured: density 2.365 g/cm³ (monoclinic)."], "structure": {"cell": {"a": 6.248, "b": 12.329, "c": 9.191, "beta": 103.8}, "sites": [["K", "4e", 0.3367, 0.1626, 0.6367], ["Mg", "2a", 0, 0, 0], ["H", "4e", 0.0029, 0.1884, 0.8599], ["H", "4e", 0.0741, 0.5993, 0.7627], ["H", "4e", 0.097, 0.1224, 0.249], ["H", "4e", 0.3185, 0.0819, 0.2146], ["H", "4e", 0.338, 0.5576, 0.396], ["H", "4e", 0.3399, 0.64, 0.5268], ["Se", "4e", 0.2788, 0.6339, 0.0868], ["O", "4e", 0.0306, 0.113, 0.8345], ["O", "4e", 0.0349, 0.6746, 0.1069], ["O", "4e", 0.1684, 0.1064, 0.1675], ["O", "4e", 0.2543, 0.5714, 0.9262], ["O", "4e", 0.2899, 0.5675, 0.4893], ["O", "4e", 0.3926, 0.5499, 0.2232], ["O", "4e", 0.4457, 0.7388, 0.0951]], "relaxed_in": "r²SCAN", "starting_structure": "a measured one from the Crystallography Open Database"}, "ground_state": {"method": "r²SCAN", "program": "dft", "energy_above_hull_meV_per_atom": 0, "magnetic_order": "none"}, "run_times": {"this_property": ["r²SCAN relaxation in a fixed cell for the elastic constants, 9 runs (62 atoms, 36 k-points): from 54 s (5 steps) to 1.9 min (6 steps) on 16 vCPUs (Intel Xeon), summing to 11 min."]}}